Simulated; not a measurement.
{"formula": "CuS2F", "space_group": "C222_1", "property": "relaxed structure and formation energy", "method": {"name": "r²SCAN+rVV10", "program": "dft", "known_error": "On layered crystals in our tests, it missed measured formation enthalpies by 0.08 eV per atom and volumes by 1.9% on average. Its competing phases and elements may have used any of our builds. Put on one zero, their energies agreed within 0.13 meV per atom in nine of ten, but about one magnetic run in fifty ended in another state."}, "notes": ["The hull is built from a list of measured and predicted phases of these elements, in the same method. Most of those were relaxed by a learned potential and then loosely by DFT, which in a few left the potential's cell as it was.", "In our tests the cohesive energies of 22 transition metals missed by 0.4 eV per atom on average, and a compound carries its elements' errors in proportion.", "The states at the Fermi level are averaged over about 0.1 eV.", "The formation energy is relative to fcc Cu, orthorhombic S₈ and F₂ molecules.", "Our list of phases has no other structure of this formula, so none was compared."], "values": {"formation_energy_eV_per_atom": -0.74, "energy_above_hull_meV_per_atom": 36, "cohesive_energy_eV_per_atom": 3.53, "band_gap_eV": 0.0, "states_at_fermi_level_per_eV_per_atom": 0.12, "unenhanced_sommerfeld_coefficient_mJ_per_K2_per_mol_of_atoms": 0.28, "density_g_per_cm3": 3.87, "volume_Å3_per_atom": 15.73, "magnetic_order": "none", "dimensions_of_bonding": 3, "is_polar": false, "nearest_neighbours_Å": {"S–S": 1.93, "Cu–F": 1.97}, "neighbours": {"Cu": "2 F at 1.97 Å (94° apart) and 4 S (2 at 2.25 and 2 at 2.64 Å) [CuF₂S₄ octahedron, uneven bonds, angles 82 to 103°]", "S": "1 S at 1.93 Å and 2 Cu at 2.25 and 2.64 Å", "F": "2 Cu at 1.97 Å (141° apart)"}, "shortest_distances_of_other_pairs_Å": {"Cu–Cu": 3.72}, "lowest_mixture_of_other_formulas": [{"formula": "CuF2", "space_group": "P2_1/c", "share_of_atoms": 0.375, "formation_energy_eV_per_atom": -1.855, "structure_is_from": "the Materials Project"}, {"formula": "CuS2", "space_group": "Pnnm", "share_of_atoms": 0.375, "formation_energy_eV_per_atom": -0.214, "structure_is_from": "the Materials Project"}, {"formula": "S", "share_of_atoms": 0.25}], "energy_above_that_mixture_meV_per_atom": 36}, "structure": {"cell": {"a": 7.384, "b": 6.614, "c": 5.152}, "sites": [["Cu", "4a", 0.1818, 0, 0], ["S", "8c", 0.1278, 0.3584, 0.7884], ["F", "4b", 0, 0.0987, 0.25]], "relaxed_in": "r²SCAN+rVV10", "before_relaxation": {"source": "a calculated one from the Alexandria database", "space_group": "C222_1", "cell": {"a": 7.428, "b": 7.661, "c": 5.022}, "sites": [["Cu", "4a", 0.1879, 0, 0], ["S", "8c", 0.127, 0.3719, 0.7914], ["F", "4b", 0, 0.0793, 0.25]]}}, "notes_on_the_results": {"notes": ["DFT reaches this structure both by itself and after a learned potential has taken the relaxation's first steps. No distortion of lower symmetry was looked for, except any that an order of spins or orbitals brings, so the crystal may be unstable against one.", "Through its 4 S and 2 F, Cu shares corners with 6 Cu (Cu–F/S–Cu 124 to 141°).", "The crystal's strongest bonds, judged by their lengths, formed layers before its relaxation, and now form a three-dimensional network. A bond that joins them, Cu–S, has shortened from 3.07 to 2.64 Å.", "No lower state came from starting with parallel spins.", "Its electrons could fill whole bands, but these overlap the next by at least 0.94 eV."]}, "run_times": {"relaxation_and_ground_state": ["The learned potential PET-MAD, first guess at the structure, which DFT may not use (8 atoms): 14 s on 4 vCPUs (AMD EPYC).", "r²SCAN+rVV10 single point, 6 runs (8 atoms): from 10 s (75 k-points, spin-polarised) to 28 s (700 k-points) on 4 vCPUs (AMD EPYC), summing to 97 s.", "r²SCAN+rVV10 relaxation (8 atoms, 288 k-points, 8 steps): 11 s on 16 vCPUs (AMD EPYC).", "r²SCAN+rVV10 relaxation, 2 runs (8 atoms): 10 s (120 k-points, 2 steps) and 21 s (75 k-points, 9 steps) on 4 vCPUs (AMD EPYC).", "r²SCAN+rVV10 single point with band energies (8 atoms, 360 k-points, bands at 275 k-points): 11 s on 16 vCPUs (AMD EPYC).", "Together these used 15 vCPU-minutes."]}}